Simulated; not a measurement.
{"title": "HF breaking the Si–C back bond of (*CH₂)(*O)₂SiF, with H₂O as the proton's relay, on α-cristobalite SiO₂(101) with 4.9 single silanols per nm²", "sort": "cleavage of a back bond", "process": "chemical etching, by neutral molecules or atoms in a vacuum, with no ions, light or solvent", "equation": "(*CH₂)(*O)₂SiF + HF(g) + H₂O(g) → (*O)₂SiF₂ + *CH₃ + H₂O(g)", "notation": "A star marks an atom that is bound to the rest of the solid, a dot a dangling bond, and (g) one molecule or atom in the gas.", "surface": "α-cristobalite SiO₂(101) with 4.9 single silanols per nm². CH₂ took the place of one of the O atoms that bind the reacting atom to the solid. On the reacting Si atom, F took the place of OH.", "molecules": ["HF, hydrogen fluoride", "H₂O, water"], "series": [{"series": "A molecule breaks one of a surface atom's bonds (the etchant: HF; the surface: α-cristobalite SiO₂(101) with 4.9 single silanols per nm²; the site: 1; the bond: to *CH₂ (a back bond); the atom's end groups: F; the atom's bonds to the solid: 3; the atom's replaced neighbours: 1 CH₂)", "what_changes": "the proton's relay", "here": "H₂O"}, {"series": "A molecule breaks one of a surface atom's bonds (the etchant: HF; the proton's relay: H₂O; the surface: α-cristobalite SiO₂(101) with 4.9 single silanols per nm²; the site: 1; the atom's end groups: F; the atom's bonds to the solid: 3; the atom's replaced neighbours: 1 CH₂; the kind of bond: one to the solid)", "what_changes": "the bond", "here": "to *CH₂ (a back bond)"}, {"series": "A molecule breaks one of a surface atom's bonds (the etchant: HF; the proton's relay: H₂O; the surface: α-cristobalite SiO₂(101) with 4.9 single silanols per nm²; the site: 1; the atom's end groups: F; the atom's bonds to the solid: 3; the kind of bond: one to the solid)", "what_changes": "the atom's replaced neighbours, and where an atom has unlike bonds the one that breaks", "here": "1 CH₂, bond to *CH₂ (a back bond)"}], "method": {"slab": "The slab was cut from the bulk crystal, with two sheets of tetrahedra. Its lowest layers are held at the bulk's places, and their cut bonds are capped with H. Its top was annealed with the learned potential PET-MAD-S 1.6, and r²SCAN+rVV10 then chose among several forms. For this record DFT relaxed all but the 40 held atoms of the slab's 113 (Si₃₂CH₁₇O₆₂F), in a periodic cell of 12.86 by 12.86 Å at 99° (1.63 nm²) that is 22.5 Å high.", "dft": "Plane-wave PAW DFT, with a cutoff of 570 eV (around which the plane waves fade out), the Γ point alone, Gaussian smearing of 0.01 eV and a dipole correction. Each gas is one molecule in a box, at the same cutoff. Structures were converged on r²SCAN+rVV10's own forces, to 0.03 eV/Å unless a doubt says otherwise, by our optimiser, in which a learned potential only chooses the next point. Each energy is then a single point with a search for lower electronic states, magnetic ones included. The values in HSE06-D3(BJ), rev-vdW-DF2, RPBE and ωB97M-V are such single points on r²SCAN+rVV10's structures, and not those methods' own minima or saddles. RPBE has no dispersion term, so can put a state that dispersion binds, as it does a large adsorbed molecule, far too high. The values on a finer k-mesh are single points on the same structures.", "search": "Paths were searched with the potential PET-MAD (PET-MAD-S 1.6, learned from r²SCAN without spin), with D3(BJ) added. From 1 choice of reacting atoms it relaxed 175 poses with the bonds half made, tried to climb from 25 of them to saddles, and drove the bonds from 16 other starts, and found 30 paths, repeats included. 5 of the lowest paths were then tried in DFT. The record gives one that runs downhill from the gas if there is one, and otherwise the lowest, preferring those without side reactions. Each saddle has a negative curvature in DFT, and was followed down on both sides. A lower path, or another reaction altogether, may exist. Any barrier between the gas and the path's start wasn't searched for in DFT. Beside those counts, a second search from 39 new starts, with another learned potential, offered DFT two further paths. The path that is given came from it. The lowest product was also sought by a second search, from new starts. Adsorbed forms were then sought again, by 236 relaxations on PET-MAD, this time also keeping those in which a proton passes to a base. DFT relaxed none of the new forms.", "clusters": "A value “on a cluster” is the slab's in ωB97M-V, plus the named method's less ωB97M-V's on CH10F2O3Si2, which is cut from each structure around the reacting atoms, with H on its 5 cut bonds. A gas is its own cluster. Those runs are the DFT code's, all-electron and scalar-relativistic, with the functionals in x2c-TZVPPall with added diffuse functions, and with no counterpoise correction. CCSD(T) is on restricted Hartree–Fock orbitals, with a frozen core and frozen natural orbitals, in x2c-TZVPPall, and MP2 adds the step to x2c-QZVPPall with diffuse functions, without extrapolating. Whatever the cluster leaves out, such as most of a molecule's binding by dispersion, stays the hybrid's. As a test of the cut, the change from r²SCAN+rVV10 to ωB97M-V in the barrier differs by 0.01 eV between cluster and slab, or 1% of that value. The lowest product has a cluster of its own, around its reacting atoms and any other changed bonds, which is cut from the surface before the step too. No test of that cut is given.", "zero_point_terms": "They are harmonic, from the vibrations of 13 atoms at and around the reacting bonds, with all the others held.", "warnings": "The optimiser's points go through the program's interface for dynamics, which can warn of a trajectory's energy whenever the search jumps to an unrelated structure. A real change of electronic state at a given structure shows against its single point, and is then listed as a doubt."}, "known_errors": ["Where 17 saddles from the same search were set against experiments, mostly for small molecules on silicon and metals, r²SCAN+rVV10's energy from the gas was off by 0.38 eV on average (70% of their mean size), and too low in 16. Against seven measured activation energies of eliminations from silanes, halodisilanes and germanes in the gas, r²SCAN+rVV10 with zero-point terms was off by 0.18 eV on average (8%), and missed our mark on the changes between like reactions (0.28 eV off, or about 100% of their mean size). On those molecules ωB97M-V (7%) and CCSD(T) (5%) met our marks. The highest step of one atom's removal didn't predict the measured activation energies of eight whole etches of Si and SiO₂, and missed our mark. Three of those, all by halogens or their atoms, had a stage for which no path to a stable product was found, and the other five were off by 0.8 eV on average (about 80%).", "In a random 44 steps with a whole barrier, a harder search from another seed moved that by a mean 0.04 eV (3%), and lowered no highest saddle by over 0.05 eV, but in two it found only a barrier 0.3 or 0.5 eV (5 or 48%) higher. Of eight with a partial or stray path, it lowered one by 1.05 eV (75% of those barriers' mean). Of 11 with no barrier, it gave a saddle in one. ", "Energies are electronic ones, extrapolated to no smearing, with no zero-point, thermal or entropy terms and no spin–orbit coupling. They hold for this slab and coverage, and the slab's size wasn't varied for this case.", "A lower adsorbed form may still lie nearby. "], "reacting_bonds": {"mechanism_searched": "The reacting Si atom gains F, and the C atom from which it parts gains H. The proton goes by way of H₂O, which takes it and gives up one of its own.", "site_and_mechanism": "by a relay", "bonds_to_form": ["Si81–F114", "O116–H115", "C85–H117"], "bonds_to_break": ["F114–H115", "O116–H117", "Si81–C85"]}, "outcome": "One saddle was found on the path.", "values": [{"quantity": "barrier", "definition": "The energy of the saddle less that of the adsorbed complex. The path itself starts 0.06 eV above the latter, and no barrier between those two was calculated.", "eV": {"r²SCAN+rVV10": 2.12, "CCSD(T) on a cluster": 2.46, "HSE06-D3(BJ)": 2.35, "rev-vdW-DF2": 2.24, "RPBE": 2.61, "ωB97M-V": 2.33, "r²SCAN+rVV10 on a finer k-mesh": 2.12}, "agreement": "The slab's 4 methods with dispersion span 0.23 eV, or 11% of r²SCAN+rVV10's value.", "zero_point_term_to_add_eV": {"r²SCAN+rVV10": -0.08}}, {"quantity": "saddle's energy from the gas", "definition": "The energy of the saddle less that of the reactants apart. It's negative where the saddle lies below the gas's level.", "eV": {"r²SCAN+rVV10": 0.81, "CCSD(T) on a cluster": 1.32, "HSE06-D3(BJ)": 1.1, "rev-vdW-DF2": 1.0, "RPBE": 1.85, "ωB97M-V": 1.15, "r²SCAN+rVV10 on a finer k-mesh": 0.81}, "agreement": "The slab's 4 methods with dispersion agree on the sign, and span 0.34 eV, or 42% of r²SCAN+rVV10's value. RPBE, without dispersion, has the same sign as r²SCAN+rVV10.", "zero_point_term_to_add_eV": {"r²SCAN+rVV10": 0.11}}, {"quantity": "reverse barrier", "definition": "The energy of the saddle less that of the path's end.", "eV": {"r²SCAN+rVV10": 1.97, "CCSD(T) on a cluster": 2.36, "HSE06-D3(BJ)": 1.99, "rev-vdW-DF2": 1.81, "RPBE": 1.82, "ωB97M-V": 2.17, "r²SCAN+rVV10 on a finer k-mesh": 1.97}, "agreement": "The slab's 4 methods with dispersion span 0.36 eV, or 18% of r²SCAN+rVV10's value.", "zero_point_term_to_add_eV": {"r²SCAN+rVV10": -0.11}}, {"quantity": "adsorption energy", "definition": "The energy of the adsorbed complex less that of the reactants apart. It's negative where the gas binds, before it reacts. Only places near the reacting sites were searched.", "eV": {"r²SCAN+rVV10": -1.31, "CCSD(T) on a cluster": -1.15, "HSE06-D3(BJ)": -1.25, "rev-vdW-DF2": -1.24, "RPBE": -0.76, "ωB97M-V": -1.18, "r²SCAN+rVV10 on a finer k-mesh": -1.31}, "agreement": "The slab's 4 methods with dispersion agree on the sign, and span 0.13 eV, or 10% of r²SCAN+rVV10's value. RPBE, without dispersion, has the same sign as r²SCAN+rVV10.", "zero_point_term_to_add_eV": {"r²SCAN+rVV10": 0.19}}, {"quantity": "reaction energy", "definition": "The energy of the products apart less that of the reactants apart. It's negative where the step releases energy. The surface after was relaxed from this path's end, and may not be in its lowest form.", "eV": {"r²SCAN+rVV10": -0.57, "CCSD(T) on a cluster": -0.52, "HSE06-D3(BJ)": -0.36, "rev-vdW-DF2": -0.29, "RPBE": 0.19, "ωB97M-V": -0.48, "r²SCAN+rVV10 on a finer k-mesh": -0.57}, "agreement": "The slab's 4 methods with dispersion agree on the sign, and span 0.28 eV, or 49% of r²SCAN+rVV10's value. RPBE, without dispersion, has the opposite sign to r²SCAN+rVV10.", "zero_point_term_to_add_eV": {"r²SCAN+rVV10": 0.13}}, {"quantity": "reaction energy to the lowest product found", "definition": "The same equation's energy, to the lowest product of a separate search over sites and conformers, which a learned potential proposed and DFT relaxed. No path to that product was calculated. This case's series take this value. Its route or site: by a relay. In it Si81 is bonded to F114, F113, O57 and O78; C85 is bonded to H117, H111, H112 and Si61; F114 is bonded to Si81; H117 is bonded to C85.", "eV": {"r²SCAN+rVV10": -0.65, "CCSD(T) on a cluster": -0.59, "HSE06-D3(BJ)": -0.44, "rev-vdW-DF2": -0.37, "RPBE": 0.18, "ωB97M-V": -0.56, "r²SCAN+rVV10 on a finer k-mesh": -0.65}, "agreement": "The slab's 4 methods with dispersion agree on the sign, and span 0.28 eV, or 43% of r²SCAN+rVV10's value. RPBE, without dispersion, has the opposite sign to r²SCAN+rVV10."}, {"quantity": "reaction energy before anything leaves", "definition": "The energy of the path's end less that of the reactants apart.", "eV": {"r²SCAN+rVV10": -1.16, "CCSD(T) on a cluster": -1.05, "HSE06-D3(BJ)": -0.89, "rev-vdW-DF2": -0.81, "RPBE": 0.02, "ωB97M-V": -1.02, "r²SCAN+rVV10 on a finer k-mesh": -1.16}, "agreement": "The slab's 4 methods with dispersion agree on the sign, and span 0.35 eV, or 30% of r²SCAN+rVV10's value.", "zero_point_term_to_add_eV": {"r²SCAN+rVV10": 0.23}}, {"quantity": "desorption energy of what leaves", "definition": "The energy of the products apart less that of the path's end. It includes the surface's relaxation afterwards, and no barrier to it was searched for.", "eV": {"r²SCAN+rVV10": 0.59, "CCSD(T) on a cluster": 0.53, "HSE06-D3(BJ)": 0.53, "rev-vdW-DF2": 0.52, "RPBE": 0.17, "ωB97M-V": 0.54, "r²SCAN+rVV10 on a finer k-mesh": 0.59}, "agreement": "The slab's 4 methods with dispersion agree on the sign, and span 0.07 eV, or 12% of r²SCAN+rVV10's value. RPBE, without dispersion, has the same sign as r²SCAN+rVV10.", "zero_point_term_to_add_eV": {"r²SCAN+rVV10": -0.09}}], "rate_constants": {"about": "log₁₀ of rates in s⁻¹ over one saddle at one site, by harmonic transition-state theory. Each takes its method's energies, and r²SCAN+rVV10's quantum vibrations of the atoms that the zero-point terms cover, with those under 50 cm⁻¹ raised to that. The spread is that of the methods with dispersion. It isn't the whole error, since tunnelling, other paths, anharmonic motion and the other atoms' entropy are left out. None is given where a barrier is too low for the theory, or from a molecule that the method binds by under 3kT. They haven't been checked against measurements, and aren't rates of growth or etching.", "tables": [{"of": "From the adsorbed complex over the saddle. The molecule can desorb instead, so this doesn't rank gases by how readily they react.", "rates": [{"celsius": 25, "log10_per_second": {"r²SCAN+rVV10": -22.8, "CCSD(T) on a cluster": -28.6, "HSE06-D3(BJ)": -26.7, "rev-vdW-DF2": -24.7, "RPBE": -31.1, "ωB97M-V": -26.4}, "spread_in_decades": 5.8}, {"celsius": 250, "log10_per_second": {"r²SCAN+rVV10": -8.1, "CCSD(T) on a cluster": -11.4, "HSE06-D3(BJ)": -10.3, "rev-vdW-DF2": -9.2, "RPBE": -12.8, "ωB97M-V": -10.1}, "spread_in_decades": 3.3}, {"celsius": 600, "log10_per_second": {"r²SCAN+rVV10": -0.2, "CCSD(T) on a cluster": -2.2, "HSE06-D3(BJ)": -1.5, "rev-vdW-DF2": -0.9, "RPBE": -3.0, "ωB97M-V": -1.4}, "spread_in_decades": 2.0}]}, {"of": "Backwards from the path's end over the saddle. The molecule can desorb instead, so this doesn't rank gases by how readily they react.", "rates": [{"celsius": 25, "log10_per_second": {"r²SCAN+rVV10": -19.3, "CCSD(T) on a cluster": -26.0, "HSE06-D3(BJ)": -19.7, "rev-vdW-DF2": -16.6, "RPBE": null, "ωB97M-V": -22.8}, "spread_in_decades": 9.4}, {"celsius": 250, "log10_per_second": {"r²SCAN+rVV10": -6.0, "CCSD(T) on a cluster": -9.8, "HSE06-D3(BJ)": -6.2, "rev-vdW-DF2": -4.5, "RPBE": null, "ωB97M-V": -8.0}, "spread_in_decades": 5.3}, {"celsius": 600, "log10_per_second": {"r²SCAN+rVV10": 1.1, "CCSD(T) on a cluster": -1.2, "HSE06-D3(BJ)": 1.0, "rev-vdW-DF2": 2.0, "RPBE": null, "ωB97M-V": -0.1}, "spread_in_decades": 3.2}]}]}, "states": {"about": "All of these are r²SCAN+rVV10's, unless a key names another method. An atom's number is its place in the cell, and a bonded neighbour is any atom within about 1.3 times the sum of the covalent radii, which at a saddle can be a mere contact. Energies count from the surface before the step, with any arriving gas far away. An imaginary wavenumber is from DFT's curvature along a direction that the optimiser's model gave, so its size is a lower limit. Stiff vibrations are the harmonic ones above 1300 cm⁻¹, of the atoms around the reacting bonds alone. A slab's gap and edges are those of the whole thin slab at its k-points, surface states and underside included, so they aren't the material's own. Where a molecule has no bound empty level, its LUMO is a state of its box. The dipole is the whole cell's, and is positive where its positive end is on top.", "in_order": [{"state": "the surface before the step", "is": "a minimum", "lengths_Å": {"Si81–C85": 1.83}, "stiff_vibrations_per_cm": [1387, 3026, 3076], "bonded_neighbours_Å": {"Si81": "F113 1.60, O78 1.62, O57 1.62, C85 1.83", "C85": "H112 1.10, H111 1.10, Si81 1.83, Si61 1.85"}, "bader_charges_e": {"Si81": 3.27, "C85": -1.54}, "gap_eV": {"r²SCAN+rVV10": 6.71, "HSE06-D3(BJ)": 7.76}, "band_edges_from_the_vacuum_eV": {"r²SCAN+rVV10": {"highest_filled": -8.19, "lowest_empty": -1.47}, "HSE06-D3(BJ)": {"highest_filled": -9.07, "lowest_empty": -1.31}}, "dipole_e_Å": 0.0, "angles_deg": {"Si81–C85–Si61": 122}}, {"state": "the first arriving gas", "is": "a molecule of HF", "lengths_Å": {"F114–H115": 0.92}, "stiff_vibrations_per_cm": [4095], "bonded_neighbours_Å": {"F114": "H115 0.92", "H115": "F114 0.92"}, "bader_charges_e": {"F114": -0.72, "H115": 0.72}, "homo_lumo_gap_eV": {"r²SCAN+rVV10": 9.73, "HSE06-D3(BJ)": 10.74}}, {"state": "the second arriving gas", "is": "a molecule of H₂O", "lengths_Å": {"O116–H117": 0.96}, "stiff_vibrations_per_cm": [1643, 3811, 3912], "bonded_neighbours_Å": {"O116": "H117 0.96, H118 0.96", "H117": "O116 0.96"}, "bader_charges_e": {"O116": -1.14, "H117": 0.57}, "homo_lumo_gap_eV": {"r²SCAN+rVV10": 7.22, "HSE06-D3(BJ)": 7.97}}, {"state": "the adsorbed complex", "is": "a minimum off the path, the lowest that was found with the gas whole, which may lie at another site", "energy_eV": -1.31, "lengths_Å": {"O116–H115": 1.45, "F114–H115": 0.99, "O116–H117": 0.98, "F114–H102": 1.62, "H117–O97": 1.85}, "stiff_vibrations_per_cm": [1386, 1669, 2740, 3025, 3075, 3551, 3764], "bonded_neighbours_Å": {"O97": "H101 0.96, Si73 1.63", "H102": "O98 0.99", "F114": "H115 0.99", "H115": "F114 0.99", "O116": "H118 0.97, H117 0.98", "H117": "O116 0.98"}, "bader_charges_e": {"O97": -1.45, "H102": 0.67, "F114": -0.78, "H115": 0.73, "O116": -1.2, "H117": 0.64, "sum over the atoms from the gas": 0.0}, "gap_eV": {"r²SCAN+rVV10": 6.63, "HSE06-D3(BJ)": 7.72}, "dipole_e_Å": -0.28}, {"state": "the path's start", "is": "a minimum", "energy_eV": -1.26, "lengths_Å": {"Si81–F114": 3.83, "O116–H115": 1.5, "C85–H117": 4.53, "F114–H115": 0.98, "O116–H117": 0.98, "Si81–C85": 1.82}}, {"state": "the saddle", "is": "a saddle", "energy_eV": 0.81, "lengths_Å": {"Si81–F114": 1.66, "O116–H115": 0.97, "C85–H117": 1.3, "F114–H115": 2.22, "O116–H117": 1.37, "Si81–C85": 2.01}, "angles_deg": {"H115–F114–Si81": 96, "C85–Si81–F114": 125, "F114–H115–O116": 117, "H117–O116–H115": 105, "O116–H117–C85": 170, "Si81–C85–H117": 74}, "imaginary_wavenumber_per_cm": 550, "stiff_vibrations_per_cm": [1358, 1425, 1464, 1681, 2963, 3054, 3352, 3762], "bonded_neighbours_Å": {"Si81": "O57 1.64, O78 1.71, F113 1.65, F114 1.66, C85 2.01", "C85": "H112 1.10, H111 1.10, H117 1.30, Si61 1.90, Si81 2.01", "F114": "Si81 1.66", "H115": "O116 0.97", "O116": "H115 0.97, H118 0.99", "H117": "C85 1.30"}, "bader_charges_e": {"Si81": 3.32, "C85": -1.38, "F114": -0.87, "H115": 0.62, "O116": -1.16, "H117": 0.46}, "gap_eV": {"r²SCAN+rVV10": 6.4, "HSE06-D3(BJ)": 7.34}, "dipole_e_Å": 0.25}, {"state": "the path's end", "is": "a minimum", "energy_eV": -1.16, "lengths_Å": {"Si81–F114": 1.57, "O116–H115": 0.96, "C85–H117": 1.08, "F114–H115": 3.39, "O116–H117": 4.77, "Si81–C85": 3.37}, "stiff_vibrations_per_cm": [1461, 1483, 1633, 3028, 3119, 3179, 3593, 3879], "bonded_neighbours_Å": {"Si81": "F113 1.57, F114 1.57, O57 1.60, O78 1.61", "C85": "H117 1.08, H111 1.09, H112 1.10, Si61 1.82", "F114": "Si81 1.57", "H115": "O116 0.96", "O116": "H115 0.96, H118 0.97", "H117": "C85 1.08"}, "bader_charges_e": {"Si81": 3.38, "C85": -0.81, "F114": -0.87, "H115": 0.58, "O116": -1.2, "H117": 0.05}, "gap_eV": {"r²SCAN+rVV10": 6.32, "HSE06-D3(BJ)": 7.2}, "dipole_e_Å": 0.41}, {"state": "the surface after the step", "is": "a minimum", "lengths_Å": {"Si81–F114": 1.58, "C85–H117": 1.08, "Si81–C85": 3.43}, "stiff_vibrations_per_cm": [1460, 1480, 3032, 3121, 3183], "bonded_neighbours_Å": {"Si81": "F113 1.57, F114 1.58, O57 1.59, O78 1.61", "C85": "H117 1.08, H111 1.09, H112 1.10, Si61 1.83", "F114": "Si81 1.58", "H117": "C85 1.08"}, "bader_charges_e": {"Si81": 3.37, "C85": -0.81, "F114": -0.87, "H117": 0.04}, "gap_eV": {"r²SCAN+rVV10": 6.4, "HSE06-D3(BJ)": 7.28}, "band_edges_from_the_vacuum_eV": {"r²SCAN+rVV10": {"highest_filled": -7.79, "lowest_empty": -1.39}, "HSE06-D3(BJ)": {"highest_filled": -8.59, "lowest_empty": -1.31}}, "dipole_e_Å": 0.18}, {"state": "the leaving gas", "is": "a molecule of H₂O", "lengths_Å": {"O116–H115": 0.96}, "stiff_vibrations_per_cm": [1642, 3812, 3915], "bonded_neighbours_Å": {"H115": "O116 0.96", "O116": "H118 0.96, H115 0.96"}, "bader_charges_e": {"H115": 0.57, "O116": -1.14}, "homo_lumo_gap_eV": {"r²SCAN+rVV10": 7.22, "HSE06-D3(BJ)": 7.97}}]}, "structures": {"about": "Positions in Å of the reacting groups and the atoms that hold them, with the vacuum along +z. The minima and saddles are r²SCAN+rVV10's. The slab is periodic in its plane, so two bonded atoms may be printed a cell apart.", "the path's start": "O57 5.27 11.13 11.62; Si61 7.43 14.07 11.86; O78 3.69 13.09 12.40; Si81 4.99 12.22 12.79; C85 6.40 13.30 13.20; H111 5.97 14.10 13.82; H112 7.09 12.75 13.84; F113 4.56 11.34 14.07; F114 3.65 14.85 15.22; H115 3.96 15.79 15.25; O116 4.45 17.20 15.33; H117 5.30 17.36 14.89; H118 3.83 17.85 14.96", "the saddle": "O57 5.35 11.20 11.73; Si61 7.28 14.16 11.87; O78 3.80 13.05 12.37; Si81 5.07 12.14 13.05; C85 6.01 13.90 13.25; H111 5.50 14.85 13.00; H112 6.74 14.06 14.06; F113 6.29 11.58 14.01; F114 4.00 11.49 14.15; H115 3.99 13.24 15.51; O116 4.12 14.11 15.12; H117 5.04 13.91 14.13; H118 3.25 14.36 14.73", "the path's end": "O57 5.24 11.03 11.74; Si61 7.63 14.31 11.75; O78 3.67 12.92 12.49; Si81 4.45 11.61 13.01; C85 6.84 13.98 13.36; H111 5.77 14.17 13.41; H112 7.32 14.67 14.06; F113 5.37 11.87 14.26; F114 3.47 10.53 13.60; H115 2.79 12.67 16.14; O116 2.53 12.67 15.22; H117 7.05 12.97 13.70; H118 2.15 13.55 15.04"}, "run_times": ["relaxations with the learned potential PET-MAD and D3(BJ) (113 atoms): 44 s on 8 vCPUs (AMD EPYC).", "r²SCAN+rVV10 relaxation, with the learned potential PET-MAD choosing the steps, 14 runs (113 to 118 atoms): 36 to 165 s each on 16 vCPUs (AMD EPYC, Intel Xeon).", "r²SCAN+rVV10 single point, with a search for lower electronic states, 19 runs (113 to 118 atoms): 41 to 234 s each on 16 vCPUs (AMD EPYC, AMD EPYC 9R45, Intel Xeon).", "search for the step's paths with the learned potential PET-MAD and D3(BJ) (118 atoms): 3,484 s on 16 vCPUs (AMD EPYC).", "starts for a second search with the learned potential PET-MAD and D3(BJ) (118 atoms): 249 s on 8 vCPUs (Intel Xeon).", "searches for saddles and their ends with a learned potential, and not DFT (118 atoms): 93 s on one shared H100.", "single points on a second search's paths with the learned potential PET-MAD and D3(BJ) (118 atoms): 180 s on 4 vCPUs (Intel Xeon).", "r²SCAN+rVV10 relaxation of a molecule in the DFT code, with the learned potential PET-MAD choosing the steps, 3 runs (2 to 3 atoms): 11 to 28 s each on 8 vCPUs (AMD EPYC, Intel Xeon).", "r²SCAN+rVV10 single point of a molecule in the DFT code, with a search for lower electronic states, 6 runs (2 to 3 atoms): 12 to 33 s each on 8 vCPUs (AMD EPYC, AMD EPYC 9755, Intel Xeon).", "r²SCAN+rVV10 search for saddles and their ends in the DFT code, with the learned potential PET-MAD choosing the steps (118 atoms): 817 s on 16 vCPUs (AMD EPYC).", "search for the lowest product with the learned potential PET-MAD and D3(BJ), 2 runs (115 to 118 atoms): 359 to 364 s each on 16 vCPUs (AMD EPYC, Intel Xeon).", "first guesses at the step's saddles with the learned potential PET-MAD and D3(BJ) (115 atoms): 390 s on 16 vCPUs (AMD EPYC).", "relaxations with a learned potential, and not DFT (115 atoms): 54 s on one shared H100.", "checks of the proposed structures with the learned potential PET-MAD and D3(BJ) (115 atoms): 28 s on 8 vCPUs (AMD EPYC).", "rev-vdW-DF2 single point, with a search for lower electronic states, 2 runs (113 to 115 atoms): 40 to 133 s each on 16 vCPUs (AMD EPYC, Intel Xeon).", "RPBE single point, with a search for lower electronic states, 2 runs (113 to 115 atoms): 30 to 35 s each on 16 vCPUs (Intel Xeon, Intel Xeon 6975P-C).", "HSE06-D3(BJ) single point, with a search for lower electronic states, 2 runs (113 to 115 atoms): 176 to 436 s each on 16 vCPUs (AMD EPYC, AMD EPYC 9755).", "ωB97M-V single point, with a search for lower electronic states, 2 runs (113 to 115 atoms): 559 to 752 s each on 16 vCPUs (AMD EPYC, Intel Xeon 6975P-C).", "rev-vdW-DF2 single point of a molecule in the DFT code, with a search for lower electronic states, 3 runs (2 to 3 atoms): 9 to 25 s each on 8 vCPUs (AMD EPYC, Intel Xeon).", "RPBE single point of a molecule in the DFT code, with a search for lower electronic states, 3 runs (2 to 3 atoms): 6 to 14 s each on 8 vCPUs (AMD EPYC, Intel Xeon).", "HSE06-D3(BJ) single point of a molecule in the DFT code, with a search for lower electronic states, 3 runs (2 to 3 atoms): 12 to 25 s each on 8 vCPUs (AMD EPYC, Intel Xeon).", "ωB97M-V single point of a molecule in the DFT code, with a search for lower electronic states, 3 runs (2 to 3 atoms): 30 to 78 s each on 8 vCPUs (AMD EPYC, Intel Xeon).", "rev-vdW-DF2 single points on 4 structures in the DFT code, with a search for lower electronic states (118 atoms): 171 s on 16 vCPUs (AMD EPYC).", "RPBE single points on 4 structures in the DFT code, with a search for lower electronic states (118 atoms): 173 s on 16 vCPUs (Intel Xeon).", "HSE06-D3(BJ) single points on 4 structures in the DFT code, with a search for lower electronic states (118 atoms): 1,018 s on 16 vCPUs (Intel Xeon 6975P-C).", "ωB97M-V single points on 4 structures in the DFT code, with a search for lower electronic states (118 atoms): 5,028 s on 16 vCPUs (AMD EPYC 9755).", "r²SCAN+rVV10 single points on 4 structures in the DFT code, with a search for lower electronic states (118 atoms): 820 s on 16 vCPUs (Intel Xeon).", "r²SCAN+rVV10 force constants by finite differences in the DFT code, 5 runs (113 to 118 atoms): 717 to 1,264 s each on 16 vCPUs (AMD EPYC, Intel Xeon, Intel Xeon 6975P-C).", "r²SCAN+rVV10 force constants by finite differences in the DFT code, 3 runs (2 to 3 atoms): 25 to 90 s each on 8 vCPUs (AMD EPYC, Intel Xeon).", "search for adsorbed complexes with the learned potential PET-MAD and D3(BJ), 2 runs (118 atoms): 1,054 to 1,100 s each on 16 vCPUs (AMD EPYC).", "single points of a molecule or a capped cluster in HSE06-D3(BJ), ωB97M-V, r²SCAN+rVV10, in a triple-zeta basis, in the DFT code, 9 runs (2 to 18 atoms): 3 to 32 s each on 8 vCPUs (AMD EPYC, AMD EPYC 9755, Intel Xeon).", "CCSD(T) of a molecule or a capped cluster in a triple-zeta basis, with MP2 in a quadruple-zeta one, in the DFT code, 6 runs (13 to 18 atoms): 45 to 90 s each on 16 vCPUs (AMD EPYC, AMD EPYC 9755, Intel Xeon).", "CCSD(T) of a molecule or a capped cluster in a triple-zeta basis, with MP2 in a quadruple-zeta one, in the DFT code, 3 runs (2 to 3 atoms): 4 to 8 s each on 8 vCPUs (AMD EPYC, Intel Xeon)."]}